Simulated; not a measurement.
{"formula": "V3W", "space_group": "Fm-3m", "property": "magnetic moments under pressure", "method": {"name": "r²SCAN, from cells of slightly less and more volume with the shape and atoms relaxed, at 0 K", "program": "dft", "known_error": "In our tests of r²SCAN on three strongly magnetic metals, the net moment's fall with pressure was within 12% of the measured one in two of them, but three times too small in YFe₂, and in 29 crystals whose d ln m/d ln V was 1 or more, another meta-GGA found no magnetic order in half, and typically differed by a factor of two in the rest."}, "notes": ["The values leave out spin–orbit coupling.", "The remaining notes are on the crystal's structure and ground state.", "r²SCAN can give a metal moments that are too large, or that the real one lacks, and can choose the wrong order."], "caution": "The crystal's structure or ground state is in some doubt; see the notes after the results.", "structure": {"cell": {"a": 6.075}, "sites": [["V", "4a", 0, 0, 0], ["V", "8c", 0.25, 0.25, 0.25], ["W", "4b", 0.5, 0.5, 0.5]], "relaxed_in": "r²SCAN", "starting_structure": "a calculated one from the Open Quantum Materials Database"}, "values": {"log_moment_slope_with_log_volume": 8.52, "hydrostatic_bulk_modulus_GPa": 189}, "ground_state": {"method": "r²SCAN", "program": "dft", "energy_above_hull_meV_per_atom": 1, "magnetic_order": "antiferromagnetic"}, "notes_on_the_results": {"notes": ["With 2% less and more volume (steps of 0.02 in ln V), and the shape and atoms relaxed, in the same magnetic order, the pressure changes by +3.92 and −3.66 GPa, which is a bulk modulus of 189 GPa.", "The integral of the spin density's size, which is 0.47 μB per atom, changes by −19.21% when squeezed and by +14.88% when stretched, so d ln m/d ln V is 8.52.", "The remaining notes are on the crystal's structure and ground state.", "In its magnetic order, a distortion strains the crystal by up to 0.7%, which is averaged out in the structure that is given."]}, "run_times": {"this_property": ["r²SCAN relaxation in a fixed cell, 6 runs (8 atoms, 864 k-points, spin-polarised): from 15 s (1 step) to 19 s (2 steps) on 16 vCPUs (Intel Xeon), summing to 1.7 min."]}}